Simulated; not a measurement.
{"material": "amorphous Si₅₈Y₂₈B₁₄ oxynitride with 48% N", "nominal_atomic_percent": {"B": 5.73, "N": 28.36, "O": 30.72, "Si": 23.74, "Y": 11.46}, "how_its_cells_were_made": "The learned potential PET-MAD-S 1.6 cooled 6 melts of about 102 atoms (starting temperature 4100 to 4400 K) at 110 to 120 K/ps, with its pressure corrected to DFT's, to 45% of their starting temperature, and then to 300 K in a few ps. VASP, in r²SCAN+rVV10 without spin, then relaxed each glass's atoms and volume at 0 K. Springs kept the hot anions from pairing. So fast a quench leaves more disorder than a real glass has, and the composition may really crystallise or unmix.", "cell": "Number 2 of 6. One cell's values scatter about the glass's.", "atoms_in_the_cell": {"B": 6, "N": 28, "O": 31, "Si": 23, "Y": 12}, "structure": {"method": "A learned potential's quench, last relaxed in r²SCAN+rVV10 by our DFT code.", "cubic_cell_side_angstrom": 10.779, "positions_angstrom": {"B": [[4.1, 8.63, 7.93], [5.78, 8.13, 0.93], [2.88, 6.74, 6.86], [2.36, 7.45, 9.21], [9.6, 7.74, 0.36], [8.97, 4.32, 6.32]], "N": [[8.71, 0.75, 0.2], [9.25, 2.93, 6.49], [9.43, 7.45, 1.79], [3.44, 3.35, 5.04], [6.54, 0.61, 3.11], [9.47, 8.38, 4.41], [2.67, 5.92, 5.67], [3.25, 0.16, 6.2], [3.92, 0.87, 2.34], [4.07, 7.55, 6.95], [7.42, 6.97, 6.04], [10.44, 2.18, 8.96], [6.77, 8.78, 4.01], [1.09, 9.96, 10.42], [2.93, 9.03, 1.52], [5.46, 5.33, 4.68], [10.6, 2.63, 0.98], [9.44, 0.72, 2.96], [2.27, 6.87, 10.56], [1.31, 0.56, 2.18], [1.07, 3.98, 6.96], [5.66, 9.53, 1.12], [5.14, 9.61, 8.02], [5.48, 3.22, 2.81], [2.12, 2.55, 0.09], [0.79, 4.64, 9.71], [3.04, 8.69, 8.95], [1.93, 6.65, 8.04]], "O": [[8.09, 4.51, 5.24], [6.1, 2.75, 5.36], [0.83, 7.06, 3.86], [1.74, 2.98, 2.97], [4.43, 9.57, 3.7], [8.06, 5.28, 0.98], [0.26, 9.22, 2.33], [4.81, 7.32, 0.33], [0.79, 9.82, 7.36], [0.85, 5.48, 1.59], [6.92, 7.57, 1.37], [2.3, 0.71, 8.58], [5.87, 0.07, 5.7], [3.47, 6.59, 2.47], [3.89, 0.16, 10.31], [3.24, 4.37, 7.93], [9.53, 8.03, 7.52], [7.75, 2.9, 9.49], [9.25, 5.4, 7.16], [8.89, 8.78, 10.65], [10.44, 7.0, 10.37], [5.22, 1.4, 7.98], [8.17, 2.77, 2.03], [5.17, 4.26, 9.93], [7.42, 6.78, 8.76], [6.36, 4.75, 7.19], [0.84, 10.34, 4.63], [8.23, 0.56, 8.43], [0.84, 1.48, 6.48], [7.84, 6.41, 3.52], [5.72, 1.72, 0.55]], "Si": [[8.03, 6.49, 1.94], [0.56, 2.97, 10.25], [7.91, 7.72, 4.57], [10.4, 7.82, 3.11], [1.81, 0.3, 7.07], [1.47, 9.89, 1.25], [0.84, 5.93, 0.08], [8.81, 1.66, 9.53], [5.95, 10.21, 4.2], [10.75, 2.65, 7.25], [1.6, 4.95, 8.28], [0.11, 10.72, 3.26], [5.06, 3.67, 4.42], [3.29, 7.4, 1.06], [4.78, 0.1, 6.95], [4.24, 10.03, 2.03], [2.72, 4.26, 6.24], [9.28, 1.71, 1.5], [6.75, 5.41, 5.71], [2.6, 10.23, 9.64], [5.4, 1.63, 2.22], [8.4, 6.83, 7.49], [1.39, 2.2, 1.59]], "Y": [[6.7, 3.74, 0.62], [4.53, 7.32, 4.62], [0.35, 8.25, 5.93], [3.93, 2.43, 9.71], [6.03, 10.67, 9.82], [2.0, 5.18, 3.37], [2.69, 1.23, 4.21], [7.86, 2.3, 4.06], [5.41, 5.99, 8.72], [7.91, 9.77, 1.96], [6.97, 2.62, 7.39], [9.98, 9.79, 9.03]]}}, "density": {"method": "The volume that VASP's r²SCAN+rVV10 gave after the learned potential's quench.", "known_error": "It was 4% from the measured density (root mean square) in 45 oxide glasses and dense films.", "g_per_cm3": 3.54}, "thermal_conductivity": {"method": "Calculated by the harmonic theory of Allen and Feldman, in r²SCAN+rVV10 without spin, by our plane-wave PAW DFT code. That relaxed the cell's atoms again at its volume, to 0.003 eV/Å, and found its force constants by perturbation theory, at 500 eV and Γ. They were interpolated to 4×4×4 wavevectors, with the long-ranged forces of the Born charges. A mode's diffusivity sums its couplings to the others by the heat flux, and we gave that sum's delta function a Gaussian's standard deviation of 1.5 meV, which is four spacings of the lower half of the modes. The modes have Bose–Einstein statistics, and the structure is frozen at every temperature. Anharmonicity, the long free paths of sound waves, any electrons' heat and a film's interfaces are left out.", "known_error": "It usually reads low, and it failed its check on films. For about 55 bulk oxide glasses at room temperature, it gave a median 0.8 of the measured value, and 0.65 to 1.1 for eight in ten. About a quarter of those were measured as diffusivities, which we multiplied by our own heat capacities. For 19 oxide and nitride films the median was 0.8 too, but that range was 0.5 to 1.6, and it predicted the changes between one laboratory's films no better than assuming none. In–Zn and In–Ga–Zn oxides read 0.45 to 0.75, and no oxide of Hf or Zr could be checked. Other temperatures are nearly unchecked, and the cold values can be much lower still, as Si₃N₄'s was at 100 K.", "at_300_k_w_per_m_k": 0.779, "along_x_y_and_z_at_300_k_w_per_m_k": [0.751, 0.787, 0.798], "by_temperature_w_per_m_k": {"100 K": 0.372, "150 K": 0.527, "200 K": 0.637, "250 K": 0.718, "300 K": 0.779, "400 K": 0.861, "500 K": 0.911, "600 K": 0.943}}, "dielectric_response": {"method": "Perturbation theory in r²SCAN+rVV10 by our DFT code, on a shifted 2×2×2 mesh, with the ions' part from the harmonic modes at Γ. One soft mode can dominate that part in a cell.", "known_error": "These weren't themselves checked against measurements. In 356 oxide cells both constants were a median 2% above those of a method in VASP, whose static constant erred by about 25% against measured oxides. That one was 1.6 to 1.8 times too high for five of nine films with much La or Zr, and only 0.4 to 0.6 of the four highest measured constants, those of Nb₂O₅, SrTa₂O₆, LaLuO₃ and a bismuth borate.", "electronic_dielectric_constant": 3.59, "static_dielectric_constant": 10.5, "mean_born_charges_e": {"B": 1.99, "N": -2.35, "O": -2.06, "Si": 3.16, "Y": 3.74}}, "run_times": ["r²SCAN+rVV10 relaxation, perturbation theory with a field and Allen–Feldman sums in our DFT code (100 atoms): 473 s on 16 vCPUs (AMD EPYC)."]}